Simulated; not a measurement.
{"formula": "Ba6SnNb4O18", "space_group": "R-3m", "property": "lattice thermal conductivity", "of": {"temperature_K": 600}, "method": {"name": "the phonons' Boltzmann equation with three-phonon, four-phonon and isotope scattering, and wave-like tunnelling between branches, on forces from r²SCAN", "program": "The DFT code, phono3py 4.13 and FourPhonon 1.3, with our own scripts for the force constants", "known_error": "In our test of r²SCAN near 300 K on 7 crystals with such strongly damped phonons, it was typically a factor of 1.4 from the measured value, and mostly too low."}, "notes": ["The crystal is taken as perfectly ordered, and any mixing of its elements on one kind of site, as in a solid solution, would usually lower the conductivity, and greatly if their masses differ widely.", "The conductivity is a mean over directions, for the perfect lattice as it is at 0 K, whether or not that survives to this temperature.", "The force constants were fitted to the forces in 50 randomly displaced supercells, with Born charges found by perturbation theory with r²SCAN.", "The strongest bonds set the cubic forces' share, which says little of a loosely held atom.", "The carriers' medians are weighted by the heat that each mode carries, and that of the free path needn't be the product of the other two. These medians follow whichever modes still carry the heat, so more scattering can raise them.", "Branches are counted from the lowest at each wavevector.", "The phonons' mesh has 243 wavevectors, and a listed mode's share of the heat is that of all its equivalent wavevectors together. The modes nearest Γ also stand for the longer waves that the mesh misses, so their shares, and those of the lowest frequencies, depend on the mesh. The four-phonon rates are sampled at random, so the lifetime and share of a mode that is scattered mostly that way can be far off.", "Tunnelling between branches is in the conductivity, and is left out of the shares of the heat and of the medians.", "The grains' walls are taken to scatter every phonon. The values by axis within one grain have the bulk crystal's tunnelling.", "An element's sites are numbered in the order in which the structure lists them.", "Wavevectors q are in the reciprocal axes of the conventional cell.", "The values leave out spin–orbit coupling.", "The remaining notes are on the crystal's structure and ground state.", "In a wide-gap oxide of Ti, V, Nb, Ta, Mo or W, the gap in r²SCAN is typically 0 to 15% below the measured edge of absorption, by our tests."], "caution": "Some of these results are doubtful; see the notes after them.", "values": {"conductivity_W_per_m_K": 1.8, "conductivity_by_axis_W_per_m_K": {"a": 2.0, "b": 2.0, "c": 1.4}, "isotopically_pure_conductivity_W_per_m_K": 1.8, "conductivity_in_100_nm_grains_W_per_m_K": 1.6, "conductivity_by_axis_within_one_100_nm_grain_W_per_m_K": {"a": 1.8, "b": 1.8, "c": 1.2}, "frequency_below_which_heat_is_carried_in_100_nm_grains_cm-1": {"50%": 61, "90%": 316}, "percent_of_heat_by_the_lowest_three_branches_in_100_nm_grains": 49, "lattice_thermal_diffusivity_mm2_per_s": 0.67, "isochoric_heat_capacity_MJ_per_m3_K": 2.71, "heat_carriers": {"median_free_path_nm": 14, "median_speed_km_per_s": 2.7, "median_lifetime_ps": 4.3, "percent_of_heat_capacity_that_carries_half_the_heat": 0.42}, "frequency_below_which_heat_is_carried_cm-1": {"50%": 48, "90%": 296}, "percent_of_heat_by_frequency_cm-1": {"0 to 50": 51, "50 to 100": 22, "100 to 150": 6, "150 to 200": 6, "200 to 250": 2, "250 to 300": 3, "300 to 350": 4, "350 to 400": 3, "over 400": 3}, "percent_of_heat_by_branch": {"1": 16, "2": 22, "3": 19, "4": 6, "5": 5, "6": 1, "7 to 87": 30}, "modes_that_carry_the_most_heat": [{"branch": 3, "at": "q = (1/9, 0, 0)", "equivalent_wavevectors": 6, "frequency_cm-1": 44, "speed_km_per_s": 5.7, "lifetime_ps": 9.1, "percent_of_heat": 11.0}, {"branch": 2, "at": "q = (1/9, 0, 0)", "equivalent_wavevectors": 6, "frequency_cm-1": 25, "speed_km_per_s": 3.3, "lifetime_ps": 14, "percent_of_heat": 5.6}, {"branch": 1, "at": "q = (1/9, 0, 0)", "equivalent_wavevectors": 6, "frequency_cm-1": 23, "speed_km_per_s": 3.3, "lifetime_ps": 12, "percent_of_heat": 4.8}, {"branch": 3, "at": "q = (0, 0, 1)", "equivalent_wavevectors": 2, "frequency_cm-1": 42, "speed_km_per_s": 4.9, "lifetime_ps": 12, "percent_of_heat": 4.7}, {"branch": 2, "at": "q = (0, 1/9, 1)", "equivalent_wavevectors": 6, "frequency_cm-1": 34, "speed_km_per_s": 2.9, "lifetime_ps": 14, "percent_of_heat": 4.0}, {"branch": 1, "at": "q = (1/9, 0, 1)", "equivalent_wavevectors": 6, "frequency_cm-1": 34, "speed_km_per_s": 2.8, "lifetime_ps": 11, "percent_of_heat": 3.3}, {"branch": 2, "at": "q = (1/9, 0, 1)", "equivalent_wavevectors": 6, "frequency_cm-1": 38, "speed_km_per_s": 3.2, "lifetime_ps": 7.8, "percent_of_heat": 2.9}, {"branch": 5, "at": "q = (0, 1/9, 1)", "equivalent_wavevectors": 6, "frequency_cm-1": 61, "speed_km_per_s": 4.7, "lifetime_ps": 3.6, "percent_of_heat": 2.9}], "heat_capacity_weighted_anharmonic_linewidth_percent_of_frequency": 5.3, "cubic_forces_at_classical_thermal_displacements_percent_of_harmonic": 22, "four_phonon_percent_of_heat_carrying_phonons_scattering": 16, "tunnelling_percent_of_conductivity": 38}, "structure": {"cell": {"a": 5.816, "c": 42.607}, "sites": [["Ba", "6c", 0, 0, 0.086], ["Ba", "6c", 0, 0, 0.1864], ["Ba", "6c", 0, 0, 0.3614], ["Sn", "3a", 0, 0, 0], ["Nb", "6c", 0, 0, 0.2762], ["Nb", "6c", 0, 0, 0.4492], ["O", "18h", 0.1635, 0.8365, 0.6944], ["O", "18h", 0.1636, 0.8364, 0.2521], ["O", "18h", 0.1634, 0.8366, 0.5313]], "relaxed_in": "r²SCAN", "starting_structure": "a calculated one from the Materials Cloud three-dimensional crystals database, as copied in the data set Massive Atomic Diversity"}, "ground_state": {"method": "r²SCAN", "program": "dft", "energy_above_hull_meV_per_atom": 0, "magnetic_order": "none"}, "notes_on_the_results": {"notes": ["The conductivity would be 13% higher without four-phonon scattering, and unchanged in the relaxation-time approximation.", "Our own correction for the longest sound waves, which phono3py's mesh samples poorly, gives 11% of the conductivity.", "Tunnelling isn't calculated again for the mean values without four-phonon scattering, with one isotope of each element and in grains, but is held at 0.69 W/(m K).", "By the fitted force constants, the lowest optical mode at Γ is 61 cm⁻¹, moving the atoms mostly perpendicular to c, with 77% of its kinetic energy on Ba (55% on Ba2 and 22% on Ba3); and the lowest mode of the waves that double the cell, at q = (0, 0, 3/2), is 30 cm⁻¹, moving the atoms mostly perpendicular to c, with 47% of its kinetic energy on Ba (30% on Ba3 and 16% on Ba1), 21% on Nb (15% on Nb1), 20% on O and 12% on Sn. Under 40 cm⁻¹ the fit can be off by tens of cm⁻¹, and can hide a weak instability.", "At 600 K its phonons are strongly damped. Heat then also shifts their frequencies, which is left out, and can change the value by a third or more.", "A separate calculation of its harmonic spectrum, by frozen waves, found no imaginary mode at its own wavevectors."]}, "run_times": {"this_property": ["Drawing of randomly displaced supercells: 3 s on 4 vCPUs (Intel Xeon).", "r²SCAN single point, 54 runs: from 12 s (87 atoms, 3 k-points) to 47 s (145 atoms, 6 k-points) on 16 vCPUs, summing to 22 min.", "r²SCAN DFPT permittivity and Born charges with their ground state (29 atoms, 32 k-points, further k-points of its own for the field's response): 41 s on 16 vCPUs (AMD EPYC).", "phono3py and FourPhonon, phonon Boltzmann transport with three-phonon scattering and randomly sampled four-phonon processes, after a fit of force constants to given forces (29 atoms, 243 three-phonon q-points): 7.3 min on 16 vCPUs (Intel Xeon).", "Together these used 8.0 vCPU-hours."]}}